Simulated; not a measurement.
{"formula": "Sc6TiRh5", "space_group": "Cmmm", "property": "altermagnetism and spin splitting", "method": {"name": "r²SCAN", "program": "dft", "known_error": "Its classing of a given order agreed with a second analysis for all 137 antiferromagnets in our tests, so it is as sure as the calculated order and structure."}, "notes": ["These values belong to the calculated collinear order, which may well not be the real one, and another order would have others.", "The remaining notes are on the crystal's structure and ground state.", "r²SCAN can give a metal moments that are too large, or that the real one lacks, and can choose the wrong order."], "values": {"is_altermagnet": false, "largest_spin_moment_within_a_sphere_μB": 1.39}, "structure": {"cell": {"a": 4.546, "b": 13.682, "c": 6.605}, "sites": [["Sc", "4k", 0, 0, 0.2633], ["Sc", "8n", 0, 0.33, 0.2536], ["Ti", "2b", 0.5, 0, 0], ["Rh", "2c", 0.5, 0, 0.5], ["Rh", "4i", 0, 0.1618, 0], ["Rh", "4j", 0, 0.1685, 0.5]], "relaxed_in": "r²SCAN", "starting_structure": "a calculated one from the Alexandria database"}, "ground_state": {"method": "r²SCAN", "program": "dft", "energy_above_hull_meV_per_atom": 66, "magnetic_order": "antiferromagnetic"}, "notes_on_the_results": {"notes": ["In the calculated order, spins are parallel out to 4.55 Å, and opposed in all of the Ti–Ti pairs at 6.60 Å and in all at 7.21 Å. The real crystal's pattern can be another.", "It isn't an altermagnet, since a translation takes one spin's atoms to the other's, which makes the two spins' bands the same at every k-point. None of the orders that were searched is one."]}}